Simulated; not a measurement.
{"formula": "MoTe2", "space_group": "P6_3/mmc", "property": "point defect", "of": {"defect": "O on Te's site"}, "method": {"name": "HSE06 supercell at one k-point, with the atoms relaxed from where r²SCAN+rVV10 left them after a search in PBEsol, and corrected for its size, with r²SCAN+rVV10's changes of energy in a larger supercell of 114 atoms", "program": "VASP 6.6.1, with our DFT code for the band gap and the permittivities, and pydefect 0.10.1 for the correction", "known_error": "This sort of defect wasn't checked systematically, but donors' levels deeper than 0.1 eV were 0.3 eV from measured ones on average, and anion vacancies' 0.5 eV; those tests had no larger supercell and no relaxation in the hybrid."}, "notes": ["Charges from +2 to −2 were calculated, in a supercell of 54 atoms whose images lie 10.6 Å apart. There, at one mean-value k-point, away from Γ, VASP relaxed 17 defect structures with PBEsol, and then, with r²SCAN+rVV10, the best at each charge that the defect held. A relaxation stops, often at its first step in the second functional, once it is predicted to gain under 4 meV more in the first or 8 meV in the second, and that gain is counted. One that runs out of steps may have up to 50 meV left. The size correction (after Kumagai and Oba) uses a static permittivity of 9 to 20 by axis.", "An electron that might trap itself beside it wasn't sought. Only the nearest neighbours are listed, so longer bonds may be left out.", "The remaining notes are on the crystal's structure and ground state.", "Without spin–orbit coupling, a narrow gap in r²SCAN+rVV10 of a compound of Sb, Te, Hg or Tl can be too wide as well as too narrow."], "caution": "Some of these results are doubtful; see the notes after them.", "structure": {"cell": {"a": 3.542, "c": 14.18}, "sites": [["Mo", "2c", "1/3", "2/3", 0.25], ["Te", "4f", "1/3", "2/3", 0.6234]], "relaxed_in": "r²SCAN+rVV10", "starting_structure": "a measured one from the Crystallography Open Database"}, "values": {"host_band_gap_eV": 1.21, "stable_charges": [0], "further_charges_may_be_stable": true, "transition_levels": []}, "ground_state": {"method": "r²SCAN+rVV10", "program": "our DFT code", "energy_above_hull_meV_per_atom": 0, "magnetic_order": "none"}, "notes_on_the_results": {"notes": ["VASP then relaxed the perfect cell and three of the defect's structures in HSE06, on the same lattice but without dispersion forces. The perfect cell's atoms moved by up to 0.03 Å, which gained 0.18 eV, and the defect's structures were given the same moves beforehand. The valence-band top is the perfect cell's highest level, moved by r²SCAN's step from its k-point to the true top. The gap of 1.21 eV is HSE06's by our DFT code on r²SCAN's structure, plus the 0.02 eV by which relaxing widened it at the cell's k-point. These values leave out spin–orbit coupling, which narrows the ground state's gap by 0.02 eV.", "A charge of −1 isn't counted, since its last carriers may belong to the host, and stay near the defect only in so small a cell. But it may be a real state of the defect.", "With r²SCAN+rVV10, VASP also relaxed the states that are stable or nearly so in a larger supercell, of 114 atoms whose images lie 15.4 Å apart, and corrected them likewise. That changed their energies by −0.08 eV at 0 and −0.02 eV at −1. HSE06 wasn't run in that cell, and its energies at those charges are given the same changes.", "As the Fermi level rises through the gap, the defect's charge seems to go from 0 to −1. (0/−1) isn't settled, and came out 1.05 eV above the valence-band top and 0.15 eV below the conduction-band bottom. No positive state was found to be stable in the gap.", "Counting from the valence-band top, the study from r²SCAN+rVV10's energies, in HSE06's gap of 1.19 eV on r²SCAN's structure, has no level in the gap.", "At a charge of 0, it has 3 Mo at 2.05 Å, where Te had 3 Mo at 2.70 Å, and lies 0.9 Å off the site. At a charge of −1, with one unpaired electron and 69% of the atoms' spin on three Mo, it has 3 Mo at 2.04 Å, where Te had 3 Mo at 2.70 Å, and lies 0.8 Å off the site.", "The defect's own relaxation in HSE06 gained 0.09 eV at +1, 0.00 eV at 0 and 0.01 eV at −1.", "The following capture's numbers are only for information, and aren't settled, since one of its two states isn't counted as stable. At a charge of −1 the defect can capture a hole from the valence-band top, which frees 1.05 eV. The atoms then move, by 3.1 amu^½ Å in mass-weighted distance, and give 0.19 eV to phonons, so the emission peaks at 0.86 eV. By the forces that set off that motion, the phonons' mean energy is 20 meV, and so the Huang–Rhys factor is 9.6. That makes the band 0.15 eV wide at half its height in the cold, and 0.24 eV at 300 K. The two states' parabolas cross 0.95 eV up, which is the classical barrier to capture without light. Any error in HSE06's gap passes into these energies."]}, "run_times": {"this_property": ["Our DFT code, r²SCAN single point, 2 runs (6 atoms): 9 s (363 k-points) and 11 s (98 k-points) on 4 vCPUs.", "Our DFT code, r²SCAN single point with band energies, 3 runs (6 atoms): from 5 s (243 k-points, bands at 14 k-points) to 10 s (243 k-points, bands at 91 k-points) on 4 vCPUs, summing to 21 s.", "Our DFT code, HSE06 single point with band energies (6 atoms, 128 k-points, bands at 3 k-points): 39 s on 16 vCPUs (AMD EPYC).", "Our DFT code, HSE06 single point (6 atoms, 128 k-points): 21 s on 16 vCPUs (AMD EPYC).", "Our DFT code, r²SCAN DFPT Γ-point phonons, permittivity and Born charges with their ground state (6 atoms, 243 k-points, 243-point k-mesh for the density and further k-points of its own for the field's response): 24 s on 16 vCPUs (AMD EPYC).", "pydefect, finite-size charge corrections, 22 runs: 2 to 3 s each on 4 vCPUs, summing to 51 s.", "Its runs, timed or not, include those on the perfect crystal, and the semilocal search for the defect's structures."]}}